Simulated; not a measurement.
{"formula": "ZnSb2O6", "space_group": "P4_2/mnm", "property": "an insulator's quasiparticle gap, with spin–orbit coupling", "method": {"name": "G₀W₀ with spin–orbit coupling, starting from the crystal as relaxed in r²SCAN", "program": "dft", "run_in": "G₀W₀ with spin–orbit coupling", "as_run": ["G₀W₀ from r²SCAN, by the DFT code, on the structure that r²SCAN relaxed in the DFT code, with the screening's full dependence on frequency and without phonons. Each band edge is then moved as spin–orbit coupling moves it in r²SCAN."], "by_quantity": ["band gap, least direct gap: G₀W₀ from r²SCAN, plus r²SCAN's shift by spin–orbit coupling"], "in_general": "One step of many-body perturbation theory corrects the band edges, usually r²SCAN's. With elements beyond Ni, each then moves as spin–orbit coupling moves it in r²SCAN. Excitons and phonons are left out. On 23 heavy-atom crystals it missed measured gaps by 0.2 eV on average and 0.9 at worst, mostly too wide. Beyond those, CsF's was 0.8 too narrow. Copper's filled d levels make gaps about 1 eV too narrow, probably partly because our basis is incomplete. The DFT code calculates the quasiparticle levels, and r²SCAN's with and without the coupling. Our own scripts extrapolate the first in plane waves and k-points, interpolate them onto the crystal's denser bands, and add the coupling's effect.", "caveats": ["No parameter was fitted to measurement, but r²SCAN is G₀W₀'s usual start here because it came nearest to measured gaps in tests, which may have included this crystal."]}, "notes": ["G₀W₀ from r²SCAN, by the DFT code, on the structure that r²SCAN relaxed in the DFT code, with the screening's full dependence on frequency and without phonons. Each band edge is then moved as spin–orbit coupling moves it in r²SCAN."], "structure": {"cell": {"a": 4.682, "c": 9.294}, "sites": [["Zn", "2a", 0, 0, 0], ["Sb", "4e", 0, 0, 0.3322], ["O", "4f", 0.3111, 0.3111, 0], ["O", "8j", 0.3007, 0.3007, 0.3267]], "relaxed_in": "r²SCAN", "starting_structure": "a measured one from the Crystallography Open Database"}, "values": {"band_gap_by_G₀W₀_plus_r²SCAN's_shift_by_spin–orbit_coupling_in_eV": 3.25, "least_direct_gap_by_G₀W₀_plus_r²SCAN's_shift_by_spin–orbit_coupling_in_eV": 3.25, "excess_of_the_least_direct_gap_over_the_band_gap_by_G₀W₀_plus_r²SCAN's_shift_by_spin–orbit_coupling_in_eV": 0}, "notes_on_the_results": {"notes": ["Band gap in G₀W₀, with spin–orbit coupling: 3.25 eV, direct, at Γ. Other k-points, in another valley or along a flat band, lie so near an edge in energy that whether the gap is direct is too close to tell. Without the coupling the band gap is 3.24 eV. The steps and the error that follow are of that gap.", "In r²SCAN, G₀W₀'s two edge states lie 1.67 eV apart. With bare exact exchange in place of r²SCAN's exchange and correlation they would lie 11.3 eV apart, so screening takes back 8.0 eV. The quasiparticles' weights Z are 0.77 at the top and 0.83 at the bottom.", "Convergence: 32 k-points, with the screening and the empty bands cut off at 100 eV, give an unconverged 2.95 eV. Extrapolating the mesh, from 18 and 32 points, changes that by 0.00 eV. Extrapolating the basis, by runs with harder PAW files and cutoffs of up to 260 eV on a coarser mesh, and by a remainder that is fitted to higher cutoffs in small cells, changes it by +0.30 eV. The numerical error is about ±0.07 eV, mostly from the basis."], "on_the_method": {"caveats": ["The numerical error is about ±0.07 eV, mostly from the basis."], "uncertainty_of_the_calculation": {"band gap": "0.07 eV"}}}, "run_times": {"this_calculation": ["G₀W₀@r²SCAN quasiparticle energies with their ground state, 5 runs (18 atoms): from 17 s (4 k-points, 541 bands, 100 eV screening cutoff) to 54 s (32 k-points, 541 bands, 100 eV screening cutoff) on 4 vCPUs (Intel Xeon), summing to 3.0 min.", "G₀W₀@r²SCAN quasiparticle energies with their ground state (18 atoms, 4 k-points, 2,037 bands, 260 eV screening cutoff): 44 s on 16 vCPUs (Intel Xeon).", "r²SCAN single point with band energies, 2 runs (18 atoms, 75 k-points): 6 s (bands at 2 k-points) and 11 s (bands at 8 k-points) on 4 vCPUs.", "r²SCAN+SOC single point with band energies (18 atoms, 75 k-points, with a search for the band edges over many further k-points): 13 s on 16 vCPUs (Intel Xeon).", "Together these used 28 vCPU-minutes."]}}